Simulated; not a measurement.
{"step": "CH2CHCH2* → CH2CHCH* + H*", "face": "IrSi(011)", "about": "Part of a network of reactions for the thermal atomic layer deposition of IrSi on itself. The slab was cut from the crystal at rev-vdW-DF2's lattice (a = 5.556, b = 3.295, c = 6.265 Å), and is 7.4 Å thick, with its lowest 50% of atoms held and Si outermost. In rev-vdW-DF2 it had the lowest surface energy, by only 1 to 3%, of 38 endings of 9 low-index faces that aren't polar, each in its smallest cell, at chemical potentials midway between those of the film's equilibria with its two neighbouring solids. In rev-vdW-DF2's tests of this slab with Cl, CO and an adatom, a finer k-mesh than the energies' moved an energy of adsorption by up to 0.03 eV (1.6%), and more held layers by 0.07 eV (4.1%), where the percentages are of those energies' mean size.", "method": "Plane-wave PAW DFT in our DFT code. rev-vdW-DF2 made the structures and vibrations, from starts that learned potentials proposed, and r²SCAN+rVV10, optB88-vdW and RPBE are single points on those structures. optB88-vdW is close kin to rev-vdW-DF2, so their agreement shows little, and RPBE has no dispersion, so it binds large fragments too weakly. A star marks what is adsorbed. Each fragment is alone in its cell on a clean face, where a film that grows is crowded and rough. Energies are electronic, with no zero-point energy unless they say so. The slab is Ir48Si48, with its lowest 48 atoms held, in a cell of 1.57 nm² by 25 Å, with a dipole correction. Its k-mesh is 2×2 shifted for structures and 2×2 shifted for energies, which are extrapolated from a Gaussian smearing of 0.2 eV. Each energy had a search for lower electronic states. rev-vdW-DF2's also tested for a magnet, and the other methods have spin only where it found one. Wavenumbers are with the slab held still, so by the reduced mass the stretch of a bond to one of its atoms is too low, by up to about half where that atom is much the lighter. Reactants and products are each at their lowest found, and apart, from runs that aren't among those timed here. Atoms count as bonded within 1.22 times the sum of their covalent radii plus 0.1 Å, and hollows of different stacking aren't told apart.", "search": "The learned potential PET-MAD began 18 scans and 40 guesses with the bonds half made, and refined the lowest, which it also tried at 24 other places. Another learned potential climbed from 32 copies of the lowest tops. DFT tried 3 of the lowest paths, and a lower one may exist. Moves between sites and conformers are taken to be faster than the step. One calculator jumped between all these structures, which is the likely cause of any warning on its trajectory's energy.", "known_errors": ["Against 15 barriers of small molecules on Ru, Rh, Ir and NiAl, derived from measurements (three are those of functionals that match molecular beams, one of them RPBE), the mean absolute error was 0.41 eV (46% of the mean size) in rev-vdW-DF2, 0.50 (55%) in r²SCAN+rVV10, 0.35 (39%) in optB88-vdW and 0.16 (18%) in RPBE. On average rev-vdW-DF2 put the 7 from the gas 0.56 eV (77%) too low, the 5 splittings on the surface 0.29 eV (31%) too low and the 3 recombinations 0.28 eV (22%) too high. In rev-vdW-DF2, 29 differences between them of over 0.2 eV (0.87 on average) were 58% off, and 86% had the right sign. So rev-vdW-DF2 missed our pass mark (0.2 eV and 25%, with differences under 50% off and 85% right in sign). RPBE met it. Trends between faces are barely tested. No measured case had a halogen, a precursor or a large ligand, or was on Mo or a silicide.", "A random 162 steps were searched again on PET-MAD alone, about three times as hard and from another seed. In rev-vdW-DF2 its top was over 0.1 eV lower (about 14% of a typical barrier) in 24, and that much higher in 11. Only 10 of the lower ones were converged saddles that lead to the products, and those were at most 0.5 eV lower.", "As a test of the program alone, VASP made r²SCAN+rVV10 single points on the same structures for 1099 steps of smaller fragments without spin. Its barriers differed from our DFT code's by a mean 0.004 eV (0.6% of their mean size), and by at most 0.03."], "outcome": "The top is a saddle that was converged on DFT's forces, with a negative curvature along its mode. DFT relaxations from its two sides gave the structures before and after it. Those could stop at 0.05 eV/Å, so either may be a shelf and no true minimum.", "top_above_the_reactants_eV": {"rev-vdW-DF2": 1.11, "r²SCAN+rVV10": 1.17, "optB88-vdW": 1.19, "RPBE": 1.26, "range": "0.15 eV, 13% of their mean size (0.08 eV without RPBE)"}, "reaction_energy_eV": {"rev-vdW-DF2": 0.15, "r²SCAN+rVV10": 0.05, "optB88-vdW": 0.18, "RPBE": 0.24, "range": "0.19 eV, 123% of their mean size (0.13 eV without RPBE)", "signs": "agree"}, "rates": {"about": "By transition-state theory, at kT/h over the highest in free energy of the top and the two sides, with no tunnelling, diffusion or count of equivalent paths. Where two fragments meet, a constant is per site, and is to be multiplied by both coverages. The adsorbate's atoms vibrate harmonically on a rigid slab, with imaginary modes and those under 50 cm⁻¹ raised to that, which understates the entropy of what is loosely bound.", "°C": [200, 300, 400], "forward": {"rev-vdW-DF2_zero_point_change_to_the_top_eV": -0.14, "rev-vdW-DF2_prefactor_over_the_top_at_300_°C_per_s": "4.5e+12", "log10_rate_constant_per_s": {"rev-vdW-DF2": [2.3, 4.2, 5.5], "r²SCAN+rVV10": [1.7, 3.7, 5.0], "optB88-vdW": [1.5, 3.5, 4.9], "RPBE": [0.7, 2.9, 4.4], "range": [1.6, 1.3, 1.1], "range_without_RPBE": [0.8, 0.7, 0.6]}}, "backward": {"rev-vdW-DF2_zero_point_change_to_the_top_eV": -0.05, "rev-vdW-DF2_prefactor_over_the_top_at_300_°C_per_s": "4.8e+12", "log10_rate_constant_per_s": {"rev-vdW-DF2": [3.0, 4.7, 5.9], "r²SCAN+rVV10": [1.3, 3.3, 4.7], "optB88-vdW": [2.5, 4.3, 5.6], "RPBE": [2.4, 4.2, 5.5], "range": [1.7, 1.4, 1.2], "range_without_RPBE": [1.7, 1.4, 1.2]}}}, "in_rev-vdW-DF2": {"apart": {"CH2CHCH2*": "C to 1 Si (×2); C to 1 Ir", "CH2CHCH*": "C to 1 Ir and 1 Si; C to 1 Ir; C to 1 Si", "H*": "H to 1 Ir"}, "along_the_path": {"before": {"eV_against_the_top_on_the_structures_mesh": -1.12, "parting_C6–H8_Å": 1.1, "bonded": "C to 1 Si (×2); C to 1 Ir"}, "top": {"eV_against_the_top_on_the_structures_mesh": 0.0, "parting_C6–H8_Å": 1.71, "bonded": "C to 1 Si; C to 1 Ir; C to 1 Ir and 1 Si; H to 1 Ir"}, "after": {"eV_against_the_top_on_the_structures_mesh": -0.61, "parting_C6–H8_Å": 3.3, "bonded": "C to 1 Si; C to 1 Ir; C to 1 Ir and 1 Si; H to 1 Ir"}}, "at_the_top": {"bonds_to_the_slab_Å": {"C1–Si(s)": [1.92], "C4–Ir(s)": [2.17], "C6–Si(s)": [1.86], "C6–Ir(s)": [2.41], "H8–Ir(s)": [1.66]}, "own_bonds_Å": {"C1–H2": 1.1, "C1–H3": 1.1, "C1–C4": 1.55, "C4–H5": 1.1, "C4–C6": 1.5, "C6–H7": 1.1}, "bader_charge_e": -1.36, "bader_charges_e": {"C1": -0.62, "H2": 0.02, "H3": 0.02, "C4": -0.08, "H5": 0.02, "C6": -0.75, "H7": 0.05, "H8": -0.03}, "work_function_eV": {"clean": 4.95, "with_it": 4.68}, "d_band_centre_of_the_bonded_atoms_when_clean_eV": -2.11, "largest_move_of_a_slab_atom_Å": 0.28, "wavenumbers_cm-1": "762i 161 238 308 449 480 574 590 624 667 870 882 947 1025 1048 1081 1136 1246 1370 1926 2884 2946 2981 3004", "structure_Å": "C1 0.00 0.00 1.85; H2 0.87 -0.28 2.46; H3 -0.91 -0.10 2.47; C4 0.12 1.41 1.22; H5 -0.76 2.01 1.49; C6 1.40 2.18 1.41; H7 1.67 2.57 2.41; H8 0.81 3.72 0.99; Si(s) -0.04 -0.99 0.21; Ir(s) 0.14 1.21 -0.94; Ir(s) 1.74 3.75 -0.38; Si(s) 2.61 1.45 0.20"}}, "run_times": ["a search for a fragment's poses with the learned potential PET-MAD (104 atoms): 527 s on 16 vCPUs (Intel Xeon).", "a search for a step's saddles with the learned potential PET-MAD (104 atoms): 561 s on 16 vCPUs (AMD EPYC).", "rev-vdW-DF2 search for a saddle and its ends in our DFT code, with the learned potential PET-MAD choosing the steps (104 atoms): 1,023 s on 16 vCPUs (AMD EPYC).", "rev-vdW-DF2 relaxation of a slab in our DFT code (96 atoms): 55 s on 16 vCPUs (AMD EPYC).", "rev-vdW-DF2 single point on a slab in our DFT code, with a search for lower electronic states, 3 runs (96 to 104 atoms): 29 to 301 s each on 16 vCPUs (AMD EPYC).", "r²SCAN+rVV10 single point on a slab in our DFT code, with a search for lower electronic states, 2 runs (96 to 104 atoms): 116 to 380 s each on 16 vCPUs (AMD EPYC, Intel Xeon).", "optB88-vdW single point on a slab in our DFT code, with a search for lower electronic states, 2 runs (96 to 104 atoms): 31 to 164 s each on 16 vCPUs (AMD EPYC, Intel Xeon).", "RPBE single point on a slab in our DFT code, with a search for lower electronic states, 2 runs (96 to 104 atoms): 21 to 30 s each on 16 vCPUs (AMD EPYC).", "searches for saddles and their ends with a learned potential, and not DFT (104 atoms): 25 s on one shared H100.", "rev-vdW-DF2 force constants of an adsorbate by finite differences in our DFT code, 2 runs (104 atoms): 502 to 686 s each on 16 vCPUs (AMD EPYC, Intel Xeon)."]}